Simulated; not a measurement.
{"film": "TiSi2", "face": "C49-TiSi₂(021)", "precursor": "TiCl4", "co_reactants": ["SiH3Cl"], "about": "A calculated cycle of thermal atomic layer deposition (ALD), in growth on one face of the film itself, so it says nothing of nucleation on another material. Its values are calculated, and use a measurement only where they say so. The precursor and the process may never have been tried, and volatility wasn't calculated. * marks an adsorbed species, (g) a gas and (s) a solid. Formulas show which atoms are joined, and no multiple bonds.", "caveat": "In rev-vdW-DF2's tests of this slab with Cl, CO and an adatom, a finer k-mesh than the energies' moved an energy of adsorption by up to 0.010 eV (0.7%), a wider cell (where the site was the same) by 0.01 eV (0.8%), and more held layers by 0.04 eV (3.3%), where the percentages are of those energies' mean size. By rev-vdW-DF2's static energies this ending would take up more Si even at the film's Si-poor limit, so a lone fragment here binds to a face that would probably be partly covered. The solid TiSi2 of a cycle's reactions is the usual form, against which this one's static energy is -0.015 eV an atom in rev-vdW-DF2. The film is taken to be this form of the crystal, though it may grow in another, or be amorphous.", "series": ["Thermal ALD on C49-TiSi₂(021) with SiH3Cl, in which the metal's precursor changes", "Thermal ALD on C49-TiSi₂(021) from TiCl4, in which the co-reactant changes", "Thermal ALD from TiCl4 and SiH3Cl, in which the film or its face changes"], "conditions": "TiCl4 at 10 Pa for 2 s, then SiH3Cl at 100 Pa for 10 s, each followed by 5 s in vacuum.", "method": {"slab": "The slab was cut from the crystal at rev-vdW-DF2's lattice (a = 3.537, b = 13.585, c = 3.572 Å), and is 8.6 Å thick, with its lowest 56% of atoms held and Si outermost. In rev-vdW-DF2 it had the lowest surface energy, by only 0.1%, of 34 endings of 9 low-index faces that aren't polar, each in its smallest cell, at chemical potentials midway between those of the film's equilibria with its two neighbouring solids.", "dft": "Plane-wave PAW DFT in our DFT code. Each adsorbed fragment and each step was calculated alone on a slab about 11 to 14 Å wide. Learned potentials proposed poses and paths, and rev-vdW-DF2 gave the structures and the adsorbates' harmonic vibrations. r²SCAN+rVV10, optB88-vdW and RPBE are single points on those. optB88-vdW is close kin to rev-vdW-DF2, so their agreement shows little. RPBE has no dispersion, and can leave a molecule unbound on those structures, which acts as a false barrier to its landing, so its kinetics means little for bulky precursors.", "network": "The steps were listed by rule: the loss of each ligand, the scissions of small fragments, chosen transfers of H and of ligands, and the ways to volatile products. A step outside that list may be faster. A metal complex or silane that any of our cycles doses is taken only in the pose in which it lands, even where a step makes it on the face. Some have a form that is lower by 0.2 to about 2 eV, so such a step can be far too slow.", "rates": "Harmonic transition-state theory, on the adsorbates' own modes less a saddle's lowest, with those under 50 cm⁻¹ raised to that, and ideal gases with their full entropy. There's no tunnelling, and equivalent paths count once. Diffusion and a molecule's landing in its adsorbed state are assumed to have no barrier. An atom joins or leaves a solid, with no barrier, as a bare adatom. On a flat face a lone one usually lies well above the solid, so the last ligand may leave more easily at a real step or island. A metal atom can also do so with one of the face's O, as at a kink, and in a further run with one halogen. Either can give etching, which may or may not be real. Where DFT's layers of a compound film's own elements, or of Al or Zn, gather into islands, atoms also pass straight between those and the solids, which can speed etching as well as growth, though a step's values are a lone adatom's. Other atoms first have to leave theirs.", "simulation": "Our own mean-field rate equations, with 15 sites a nm² and nothing fitted to measurements, ran from the clean face for up to 100 cycles. Residues can go on building up for thousands, so even a growth that isn't marked as still changing may later fall, or stop. By-products never return, one with a metal, Si or B but no C or H leaves no faster than its vapour pressure in that functional allows (where it isn't also a reactant, and the calculated solids and 100 Pa of O2 can make it up; RPBE's is often many powers of ten above the others', and can give false etching), and the face keeps its structure. In a cycle, residues stay on top and block the face, and a solid that their chemical potentials favour is only noted. The precursor was also run by itself, on the steps that all its cycles on this face share, and once more with its metal's carbides, nitrides, oxides and phosphides free to grow and one atomic layer of the film within reach. Any carbon of its own can also become graphite, with no barrier, in a third such run, and in no other. In those three its own O, and its N except on a nitride, are crowded as its other fragments are. No other solid has a surface of its own, so the model can miss the growth of an oxide that ends a real window. The cycles ended sooner only where they repeated exactly, or were very slow to integrate. Any others are marked as still changing if their deposit varied by over 5% plus 0.005 atoms a nm² in the last 30, unless they swing. A swing's mean can depend on the time steps. The metal and each calculated compound of the film's two elements can grow, with no barrier to nucleation or to mixing, though a bare metal atom reaches a compound only through its pure solid, and one atomic layer of the earlier film can react in each cycle, or in the whole of a reactant's run by itself. Many windows rest on that depth. Si or B that nothing takes up stays adsorbed, so its dose limits itself by assumption. Bare foreign adatoms that are under 1e-20 a site name no solid, unless the face also holds islands of them, or bare carbon chains.", "crowding": "A fragment's binding weakens as in DFT's layers of it, or of one with the same two or more atoms other than H, and steeply beyond the densest, which a small cell can make too sharp for a large ligand. Any other, and NH3, is raised by the layer's spreading pressure times its van der Waals footprint, and if it's volatile by at most its binding. Any attraction in DFT's layers is left out, unless single atoms gather into islands. A gas with a calculated vapour pressure counts as volatile above 1e-4 Pa, a sharp switch that can itself start or stop the growth. Only this cycle's own layers lend their curves, so another cycle on this face may crowd the same fragment differently. A molecule that may lie on top of the layer takes almost no room, so one that evaporates slowly can pile up past a layer. A metal complex's saddle is raised as its reactants are, and any other by the mean of its two sides. There are no hydrogen bonds between unlike species, so NH3 and H2O are hindered too much. In 5678 of our rev-vdW-DF2 calculations of a fragment or a saddle in a layer of another, made after this rule was chosen, the mean rise was 0.52 eV, and 0.80 eV by this rule, whose mean error was 0.50 eV (77% of the rises' mean size). 40% of those layers were of O, CO, Cl or F, and 75% on pure metals. A full layer can jam, since a step's products need their whole size in it, which can give a false lack of growth. Growth can be very sensitive to those sizes: making one residue 7% smaller cut one cycle's a hundredfold, and giving fragments that differ only in H their own sizes, in place of one, moved some onsets by over 200 K, in several functionals alike. The model also assumes that H crowds only H, that bare metal atoms crowd only each other, that a co-reactant's own O, N, halogen, Si, B, Al or Zn species crowd only each other (but for O beside a halide or oxide precursor), and that all the rest crowd each other. In DFT's layers those groups do crowd each other. The assumption stands in for a real layer's defects and for reactions on top of it, so the groups' amounts can add up to more than a real face holds. One further run has a single group."}, "checks_against_measurements": ["This model missed our pass mark against published processes (70% of each outcome right, and temperatures within 50 K, better than guessing their median and 75% in order). So did an earlier version, whose cases guided its changes. It ran at its own doses, on flat faces, and is fitted to no case, but wasn't built blind to any. Growth counted, self-limited or not, at any temperature that the paper tried, unless one foreign solid stayed favoured. The figures are rev-vdW-DF2's. Its new cases are too few for a pass. Of 6 processes that grew the metal, it grew it in 3, but all of those are just old cases with one more dose. In 6 that grew an oxide or a nitride, it grew no metal, but nothing else either. For 7 precursors, its temperatures of decomposition were a mean 219 K from the published ones (42% of the absolute temperature; +162 K with its sign), or 120 K (23%; +40 K) if their carbon can become graphite, against 85 K for guessing their median. Many of the published ones are only upper bounds, and one is disputed. On the old cases, which are no test of the changes, it grew the metal in 19 of the 24 that did (RPBE in 4, and rev-vdW-DF2 in 2 if every adsorbate crowds every other), and wrongly in 3 of the 11 that didn't. It was off by 78 K (16%; +58 K) in 18 lowest reported temperatures of growth, against 47 K for guessing, and by 267 K (50%; +255 K) in 8 of decomposition, or 126 K (24%; +37 K) with graphite, against 86 K. Temperatures outside 50 to 650 °C count as those ends, and without graphite 9 of the 15 precursors didn't decompose below 650 °C. Most of the processes that grew the metal burn the ligands of Ru, Rh or Ir, and none confirms the model's growth from a chloride, or of a silicide or an aluminide.", "The model also missed our pass mark on published processes for Co, Cu, Ni, Pt, W and four nitrides, with no silicide or aluminide among them. They were listed beforehand, but the model was then changed after runs on closely related cycles, and a few weren't calculated. In rev-vdW-DF2 it grew the metal in 13 of 15 that did (7 if every adsorbate crowds every other, and 4 in RPBE), though two of those were only a Cu precursor's own decomposition. The count stayed at 13 until more of nitrogen's steps were added, which made it 14, but that came after these results had been seen, so the gain is no test. It grew the metal in just 2 of 12 more that had been set aside as poorer tests. It grew a conducting nitride in 2 of 10 that did, and only from 450 °C. Of 28 that gave an oxide, another nitride or nothing, it wrongly grew the conductor in 11 (4 with that crowding), and nothing in 14. With O₂ or O₃ as the only co-reactant, all 12 processes of Co, Cu, Ni and W really gave oxides, but it gave the metal in 7. It was off by a mean 122 K (23% of the absolute temperature; +89 K with its sign) in 11 lowest reported temperatures of growth, most of all on the nitrides, against 79 K for guessing their median. In 11 temperatures of decomposition, many only bounds and none on Cu or Ni, it was off by 264 K (51%; +264 K), or 135 K (26%; +84 K) with graphite, against 66 K. Those figures count as 650 °C the 2 that didn't grow below that, and the 7 that didn't decompose (1 with graphite).", "Against the tabulated enthalpies of 26 whole reactions of 12 precursors (halides, carbonyls and RuO₄), for each molecule of precursor, the mean absolute error was 1.57 eV (47% of the mean size) in rev-vdW-DF2, 1.59 (47%) in r²SCAN+rVV10, 1.94 (57%) in optB88-vdW and 1.76 (52%) in RPBE. Every one was too far uphill in every method, so the methods' spread doesn't show this error. VASP repeated three of them in all but RPBE, and was a further 0.05 to 0.36 eV uphill (2% to 13% of the error). In rev-vdW-DF2, 93 differences between them of over 0.3 eV (5.1 on average) were 15% off, and 95% had the right sign. So rev-vdW-DF2 missed our pass mark (0.5 eV and 15%). For 3 that burn two precursors' ligands, the mean absolute error was 5.53 eV (8.9% of the mean size) in rev-vdW-DF2, 4.46 (7.1%) in r²SCAN+rVV10, 5.67 (9.1%) in optB88-vdW and 4.88 (7.8%) in RPBE. So rev-vdW-DF2 missed our pass mark (the same).", "Against 15 barriers of small molecules on Ru, Rh, Ir and NiAl, derived from measurements (three are those of functionals that match molecular beams, one of them RPBE), the mean absolute error was 0.41 eV (46% of the mean size) in rev-vdW-DF2, 0.50 (55%) in r²SCAN+rVV10, 0.35 (39%) in optB88-vdW and 0.16 (18%) in RPBE. On average rev-vdW-DF2 put the 7 from the gas 0.56 eV (77%) too low, the 5 splittings on the surface 0.29 eV (31%) too low and the 3 recombinations 0.28 eV (22%) too high. In rev-vdW-DF2, 29 differences between them of over 0.2 eV (0.87 on average) were 58% off, and 86% had the right sign. So rev-vdW-DF2 missed our pass mark (0.2 eV and 25%, with differences under 50% off and 85% right in sign). RPBE met it. Trends between faces are barely tested. No measured case had a halogen, a precursor or a large ligand, or was on Mo or a silicide.", "Against 9 binding energies of H, O and small molecules on Ru, Rh and Ir, derived from measurements, the mean absolute error was 0.33 eV (29% of the mean size) in rev-vdW-DF2, 0.49 (43%) in r²SCAN+rVV10, 0.33 (29%) in optB88-vdW and 0.29 (25%) in RPBE. In rev-vdW-DF2, all of them were too strong. RPBE's error is mostly that of NH₃ and two alkanes, which it binds too weakly or not at all. In rev-vdW-DF2, 7 differences between them of over 0.2 eV (0.61 on average) were 25% off, and 100% had the right sign. So rev-vdW-DF2 missed our pass mark (0.2 eV and 25%, with differences under 50% off and 85% right in sign). Trends between faces are barely tested. No measured case had a halogen, a precursor or a large ligand, or was on Mo or a compound."], "this_network": {"fragments": 25, "steps": {"with a saddle": 29, "with no saddle on their lowest proposed path": 1, "with an estimated top": 2, "dropped, since a fragment of theirs falls apart by itself": 1}, "layers": 7}, "how_steps_are_given": "Each functional's list is the reaction energy and the barrier (electronic, in eV), and log10 of the rate constant per second at 200, 300 and 400 °C. All are for the bare face, and count from reactants that lie apart, so crowding changes them. A rate is the constant times each reactant's coverage, and a landing's is for one site at its dose's pressure. The bonds and the prefactor are rev-vdW-DF2's, and the prefactor goes with the electronic barrier at 300 °C. The lists of fastest steps rank only scissions, chosen transfers and desorption, and not additions or most other reverse steps, which may be faster.", "cycle": {"simulation": "rev-vdW-DF2's at 350 °C", "outcome": "self-limited growth", "its last cycle's balance for each Ti atom, to two figures, without traces but with side reactions, which an endless supply of gas can make huge": "1.1 TiCl4(g) + 8.1 SiH3Cl(g) → TiSi2(s) + 0.1 TiCl3(g) + 6.1 SiCl2(g) + 12 H2(g)", "route": "One closed route along that cycle's net flows, for one unit of TiSi2. Others run beside it, so its net reaction needn't be the balance.", "net": {"reaction": "TiCl4(g) + 8 SiH3Cl(g) → TiSi2(s) + 6 SiCl2(g) + 12 H2(g)", "electronic energy, and free energy at 200, 300 and 400 °C with each gas at 1 bar, in eV": {"rev-vdW-DF2": [7.57, 1.69, 0.61, -0.49], "r²SCAN+rVV10": [9.85, 3.96, 2.88, 1.78], "optB88-vdW": [8.15, 2.27, 1.19, 0.09], "RPBE": [8.06, 2.18, 1.09, 0.0]}, "agreement": "The functionals agree on the sign at 300 °C, where they differ by up to 2.27 eV, or 157% of its mean size.", "by_other_methods": {"about": "Enthalpy at 298 K, partly from measurement. The gases and the solid's free atoms are in each method, in Gaussians, with rev-vdW-DF2's vibrations. The atoms condense by their elements' measured enthalpies of sublimation (CRC Handbook, 2000), and a compound forms from its elements in rev-vdW-DF2. It has no spin–orbit coupling, whose lowering of a heavy atom would put deposition further downhill. No rate or simulation uses it. Against the tabulated enthalpies of 12 reductions of gaseous halides and oxides by H₂, the mean absolute error was 0.46 eV (20% of the mean size) in ωB97M-V, 0.55 (23%) in ωB97M(2) and 0.35 (15%) in CCSD(T). So ωB97M-V missed our pass mark (0.5 eV and 15%). On the 26 reactions by which the slabs' methods were checked, the mean absolute error was 0.72 eV (21% of the mean size) in ωB97M-V, 0.85 (25%) in ωB97M(2) and 0.32 (9.4%) in CCSD(T). On the 3 that burn ligands, the mean absolute error was 1.68 eV (2.7% of the mean size) in ωB97M-V, 1.68 (2.7%) in ωB97M(2) and 0.32 (2.1%) in CCSD(T) (on the 1 that gave a value). No scored case had Rh or Ir.", "enthalpy_at_25_°C_eV": {"CCSD(T)": 7.79, "ωB97M-V": 6.89, "ωB97M(2)": 7.8}}}, "doses": [{"dose": "TiCl4", "sum": "TiCl4(g) + 2 Si* → TiSi2(s) + 4 Cl*", "steps": [{"step": "TiCl4(g) → TiCl4*", "rev-vdW-DF2": [-0.44, 0.0, 3.8, 3.7, 3.7], "r²SCAN+rVV10": [-0.45, 0.0, 3.8, 3.7, 3.7], "optB88-vdW": [-0.56, 0.0, 3.8, 3.7, 3.7], "RPBE": [0.24, 0.24, -2.0, -1.3, -0.8]}, {"step": "TiCl4* → TiCl3* + Cl*", "rev-vdW-DF2": [-1.39, 0.0, 12.5, 12.4, 12.3], "r²SCAN+rVV10": [-1.55, 0.0, 12.9, 12.7, 12.6], "optB88-vdW": [-1.29, 0.02, 11.7, 11.8, 11.8], "RPBE": [-0.34, 0.54, 6.2, 7.2, 7.9], "bonds_at_the_saddle": "Ti–Cl 2.37 Å", "log10_prefactor": 12.4}, {"step": "TiCl3* → TiCl2* + Cl*", "rev-vdW-DF2": [-0.18, 0.45, 8.2, 9.0, 9.6], "r²SCAN+rVV10": [-0.18, 0.53, 7.3, 8.3, 9.0], "optB88-vdW": [-0.02, 0.43, 8.4, 9.2, 9.7], "RPBE": [-0.4, 0.09, 12.0, 12.2, 12.3], "bonds_at_the_saddle": "Ti–Cl 3.35 Å", "log10_prefactor": 13.0}, {"step": "TiCl2* → TiCl* + Cl*", "rev-vdW-DF2": [-0.32, 0.29, 9.6, 10.2, 10.5], "r²SCAN+rVV10": [-0.4, 0.14, 11.2, 11.5, 11.7], "optB88-vdW": [-0.3, 0.27, 9.9, 10.4, 10.7], "RPBE": [-0.35, 0.02, 12.5, 12.6, 12.6], "bonds_at_the_saddle": "Ti–Cl 3.16 Å", "log10_prefactor": 12.7}, {"step": "TiCl* → Ti* + Cl*", "rev-vdW-DF2": [0.67, 1.21, -0.9, 1.4, 2.9], "r²SCAN+rVV10": [0.66, 1.35, -2.4, 0.1, 1.9], "optB88-vdW": [0.74, 1.2, -0.8, 1.4, 3.0], "RPBE": [0.89, 1.53, -4.3, -1.5, 0.5], "bonds_at_the_saddle": "Ti–Cl 2.95 Å", "log10_prefactor": 12.0}, {"step": "Ti* → Ti(s)", "reaction_energy_eV": {"rev-vdW-DF2": 0.47, "r²SCAN+rVV10": 0.6, "optB88-vdW": 0.43, "RPBE": 0.49}}, {"step": "1/2 Ti(s) + Si* → 1/2 TiSi2(s)", "times": "2", "reaction_energy_eV": {"rev-vdW-DF2": -0.81, "r²SCAN+rVV10": -0.82, "optB88-vdW": -0.71, "RPBE": -0.78}}]}, {"dose": "SiH3Cl", "sum": "8 SiH3Cl(g) + 4 Cl* → 6 SiCl2(g) + 12 H2(g) + 2 Si*", "steps": [{"step": "SiH3Cl(g) → SiH3Cl*", "times": "8", "rev-vdW-DF2": [-0.41, 0.0, 5.0, 5.0, 4.9], "r²SCAN+rVV10": [-0.4, 0.0, 5.0, 5.0, 4.9], "optB88-vdW": [-0.39, 0.0, 5.0, 5.0, 4.9], "RPBE": [0.22, 0.22, -0.8, -0.2, 0.3]}, {"step": "SiH3Cl* → SiH2Cl* + H*", "times": "8", "rev-vdW-DF2": [-0.99, 0.14, 11.4, 11.5, 11.6], "r²SCAN+rVV10": [-1.17, 0.14, 11.3, 11.5, 11.6], "optB88-vdW": [-0.94, 0.19, 10.8, 11.1, 11.3], "RPBE": [-0.86, 0.23, 10.4, 10.7, 11.0], "bonds_at_the_saddle": "Si–H 1.75 Å", "log10_prefactor": 12.7}, {"step": "SiH2Cl* → SiHCl* + H*", "times": "8", "rev-vdW-DF2": [-0.15, 0.53, 8.1, 9.0, 9.6], "r²SCAN+rVV10": [-0.27, 0.63, 7.1, 8.2, 8.9], "optB88-vdW": [-0.11, 0.55, 7.9, 8.8, 9.5], "RPBE": [-0.19, 0.59, 7.5, 8.5, 9.2], "bonds_at_the_saddle": "Si–H 2.23 Å", "log10_prefactor": 13.7}, {"step": "SiHCl* → SiCl* + H*", "times": "8", "rev-vdW-DF2": [-0.48, 0.24, 11.1, 11.5, 11.7], "r²SCAN+rVV10": [-0.5, 0.36, 9.9, 10.5, 10.9], "optB88-vdW": [-0.36, 0.36, 9.8, 10.4, 10.8], "RPBE": [-0.42, 0.31, 10.4, 10.9, 11.2], "bonds_at_the_saddle": "Si–H 2.17 Å", "log10_prefactor": 13.6}, {"step": "SiCl* → Cl* + Si*", "times": "2", "rev-vdW-DF2": [-0.18, 0.71, 5.0, 6.3, 7.2], "r²SCAN+rVV10": [-0.22, 0.82, 3.9, 5.4, 6.4], "optB88-vdW": [-0.23, 0.74, 4.7, 6.0, 7.0], "RPBE": [0.05, 0.78, 4.3, 5.7, 6.7], "bonds_at_the_saddle": "Si–Cl 2.57 Å", "log10_prefactor": 12.6}, {"step": "SiCl* + Cl* → SiCl2*", "times": "6", "rev-vdW-DF2": [0.72, 1.12, 0.7, 2.8, 4.3], "r²SCAN+rVV10": [0.73, 1.32, -1.5, 1.0, 2.7], "optB88-vdW": [0.6, 1.06, 1.4, 3.3, 4.7], "RPBE": [0.56, 1.22, -0.4, 1.9, 3.5], "bonds_at_the_saddle": "Si–Cl 2.38 Å", "log10_prefactor": 12.6}, {"step": "SiCl2* → SiCl2(g)", "times": "6", "rev-vdW-DF2": [2.13, 2.13, -4.8, -1.1, 1.5], "r²SCAN+rVV10": [2.53, 2.53, -9.1, -4.6, -1.5], "optB88-vdW": [2.08, 2.08, -4.3, -0.7, 1.9], "RPBE": [1.49, 1.49, 2.0, 4.5, 6.3], "log10_prefactor": 17.6}, {"step": "2 H* → H2*", "times": "12", "note": "Its top is the highest of several saddles.", "rev-vdW-DF2": [0.77, 0.95, 3.6, 5.5, 6.8], "r²SCAN+rVV10": [0.99, 1.16, 1.5, 3.7, 5.3], "optB88-vdW": [0.72, 0.92, 4.0, 5.9, 7.1], "RPBE": [0.57, 0.84, 4.9, 6.5, 7.7], "bonds_at_the_saddle": "H–H 0.77 Å", "log10_prefactor": 13.9}, {"step": "H2* → H2(g)", "times": "12", "rev-vdW-DF2": [0.05, 0.05, 11.1, 11.0, 11.0], "r²SCAN+rVV10": [0.04, 0.04, 11.2, 11.1, 11.0], "optB88-vdW": [0.06, 0.06, 11.0, 10.9, 10.9], "RPBE": [-0.01, 0.0, 11.7, 11.5, 11.4], "log10_prefactor": 11.5}]}]}, "competing_reactions": {"fastest_steps_of_each_reactant_and_ligand": {"TiCl4*": [{"step": "TiCl4* → TiCl3* + Cl*", "values": "as above"}, {"step": "TiCl4* → TiCl4(g)", "rev-vdW-DF2": [0.44, 0.44, 11.6, 12.2, 12.6], "r²SCAN+rVV10": [0.45, 0.45, 11.5, 12.1, 12.5], "optB88-vdW": [0.56, 0.56, 10.3, 11.2, 11.7], "RPBE": [-0.24, 0.0, 13.0, 13.1, 13.1], "log10_prefactor": 16.1}, {"step": "TiCl4* + Si* → TiCl3* + SiCl*", "note": "Its top is the highest of several saddles.", "rev-vdW-DF2": [-1.22, 0.27, 8.7, 9.2, 9.5], "r²SCAN+rVV10": [-1.34, 0.34, 8.0, 8.6, 9.0], "optB88-vdW": [-1.06, 0.39, 7.4, 8.1, 8.6], "RPBE": [-0.39, 0.72, 3.8, 5.2, 6.1], "bonds_at_the_saddle": "Ti–Cl 2.74 Å, Cl–Si 2.24 Å", "log10_prefactor": 11.6}], "SiH3Cl*": [{"step": "SiH3Cl* → SiH3Cl(g)", "rev-vdW-DF2": [0.41, 0.41, 12.1, 12.7, 13.1], "r²SCAN+rVV10": [0.4, 0.4, 12.1, 12.7, 13.1], "optB88-vdW": [0.39, 0.39, 12.3, 12.8, 13.1], "RPBE": [-0.22, 0.0, 13.0, 13.1, 13.1], "log10_prefactor": 16.2}, {"step": "SiH3Cl* → SiH3* + Cl*", "note": "In DFT further bonds parted beyond its top.", "rev-vdW-DF2": [-1.29, 0.07, 11.9, 11.9, 11.9], "r²SCAN+rVV10": [-1.44, 0.1, 11.5, 11.6, 11.7], "optB88-vdW": [-1.24, 0.14, 11.1, 11.2, 11.3], "RPBE": [-1.02, 0.17, 10.7, 10.9, 11.1], "bonds_at_the_saddle": "Si–Cl 2.23 Å", "log10_prefactor": 12.5}, {"step": "SiH3Cl* → SiH2Cl* + H*", "values": "as above"}]}, "the_precursor_alone": {"about": "One dose and purge of the precursor on the clean face at 400 °C, in rev-vdW-DF2's simulation.", "gases_given_off_less_taken_up_per_nm2": {"TiCl4(g)": -2.2, "TiCl3(g)": 2.0, "SiCl2(g)": 0.03}, "left_on_each_nm2": {"Si*": 3.8, "Cl*": 2.5, "TiCl*": 0.3}, "one_of_its_routes": "TiCl4(g) → TiCl3(g) + Cl*", "steps": [{"step": "TiCl4(g) → TiCl4*", "values": "as above"}, {"step": "TiCl4* → TiCl3* + Cl*", "values": "as above"}, {"step": "TiCl3* → TiCl3(g)", "rev-vdW-DF2": [2.46, 2.46, -7.1, -2.7, 0.3], "r²SCAN+rVV10": [2.42, 2.42, -6.6, -2.3, 0.6], "optB88-vdW": [2.48, 2.48, -7.3, -2.9, 0.2], "RPBE": [0.9, 0.9, 9.5, 11.0, 12.0], "log10_prefactor": 18.9}]}, "by_thermodynamics": {"about": "Each reactant's most favourable overall reaction by itself or with the film, whatever its rate, among the calculated solids and this network's gases, by rev-vdW-DF2's free energy at 300 °C.", "TiCl4": "none", "SiH3Cl": {"reaction": "1/4 TiSi2(s) + SiH3Cl(g) → 3/2 Si(s) + 1/4 TiCl4(g) + 3/2 H2(g)", "electronic energy, and free energy at 200, 300 and 400 °C with each gas at 1 bar, in eV": {"rev-vdW-DF2": [-0.28, -0.62, -0.68, -0.75], "r²SCAN+rVV10": [-0.23, -0.58, -0.64, -0.7], "optB88-vdW": [-0.35, -0.69, -0.76, -0.82], "RPBE": [-0.1, -0.44, -0.5, -0.57]}, "agreement": "The functionals agree on the sign at 300 °C, where they differ by up to 0.26 eV, or 40% of its mean size."}}, "decomposition_in_the_gas": {"method": "Single points in Gaussian bases in our DFT code, on PBE0-D3(BJ) structures, for the single steps that a search with the learned potential OrbMol-v2 found likeliest. Saddles have transition-state theory's rates, and bonds that break without one a ceiling, from rejoining at every collision. The rates are for 10 Pa of the vapour in 100 Pa of N2, and are forward ones alone, so less is lost where the products rejoin. Surfaces, chains and routes of several steps aren't counted, and can be far faster. Against 5 measured rates of silanes' and aluminium alkyls' eliminations at high pressure, the rates were off by a mean factor of 18.1 in ωB97M-V, 19.8 in PBE0-D3(BJ) and 86.0 in r²SCAN-D4. As free-energy barriers, in ωB97M-V, 8 differences between them of over 0.2 eV (0.68 on average) were 29% off, and 100% had the right sign. So ωB97M-V missed our pass mark (tenfold, with differences under 50% off and 85% right in sign). No transition metal's rate was checked, nor the slowing at low pressure. These rates aren't in the simulation.", "TiCl4": {"fastest_at_400_°C": "TiCl4 → TiCl3 + Cl", "log10 of a ceiling on the calculated channels' forward rate per second at 200, 300 and 400 °C": {"ωB97M-V": [-22.1, -15.8, -11.4], "PBE0-D3(BJ)": [-23.9, -17.2, -12.6], "r²SCAN-D4": [-27.6, -20.2, -15.1], "ωB97M(2)": [-24.8, -17.9, -13.2], "CCSD(T)": [-24.4, -17.6, -13.0]}}, "SiH3Cl": {"fastest_at_400_°C": "SiH3Cl → SiHCl + H2", "log10 of the calculated channels' forward rate per second at 200, 300 and 400 °C": {"ωB97M-V": [-16.1, -11.2, -7.7], "PBE0-D3(BJ)": [-14.9, -10.2, -6.9], "r²SCAN-D4": [-14.4, -9.8, -6.6], "ωB97M(2)": [-17.2, -12.1, -8.5], "CCSD(T)": [-16.5, -11.5, -8.0]}}}}, "simulated_growth": {"about": "Simulated every 25 °C. Growth is the metal's atoms a nm² in the last cycle, and counts from 0.15. It's unlimited, as in chemical vapour deposition, if it's over 30 or if a dose of the precursor by itself still deposits over a quarter as much after 200 to 1,900 s of it, on the shared steps, which lack any traps or routes that this cycle's add. That deposit may then still be changing, by tenfold or more. What one reactant deposits otherwise is named at about that share, and etching is a net loss of the metal. Such rates assume an endless supply of gas. Self-limited growth needn't be saturated, since the cycle may clear the residues that stop a reactant by itself. A window is where growth is self-limited, the metal's share of the deposit is within 9 at.% of the film's, the precursor doesn't go on depositing with its residues, and no foreign solid is named. One is named only if it's favoured at the end of every dose (in unlimited growth, of the precursor's), among the elements and the incomplete set of compounds, nearly all binary, that were calculated. The face also has to hold over one atom a nm² of each of its foreign elements, even if only in whole ligands, so a solid may be favoured within a window too. Of several, the one that gains most for each of its atoms is named, though another may be more stable. Where the cycles swing, and no solid passes that test in all of them, one that passes it in over half of them is named. All four functionals put every checked deposition from a halide, a carbonyl or RuO4 too far uphill, by about half of its enthalpy's mean size, so a lack of growth, or etching, may be false even where they agree.", "doubt": "Near or below the simulated amounts of Cl*, DFT's layers rebuild the face or react, so their saturation is unsure, and a real face may go on reacting.", "rev-vdW-DF2": {"°C": [100, 150, 200, 250, 300, 350, 400], "Ti in a cycle": [0, 0, 0, 0.055, 0.41, 0.89, 1.3], "Si in a cycle": [0, 0, 0, 0.11, 0.81, 1.8, 2.6], "Ti from the precursor alone": [0, 0.0095, 0, 0, -0.011, -0.022, "etches all within reach"], "at_250_°C_where_the_cycles_give_no_growth": {"left_on_each_nm2": {"Si*": 15, "Cl*": 4.6}, "most_limiting_step": "SiCl* + Cl* → SiCl2*, in the dose and purge of SiH3Cl. Its barrier on the bare face is 1.12 eV. Made ten times faster both ways, it raises the growth a few cycles later from 0.055 to 0.15, the most of 8 tried that pile up no residue. Over the last 20 of 200 more cycles the mean growth is 0.15 with that haste, and 0.055 without."}}, "r²SCAN+rVV10": {"outcomes": {"50 to 400 °C": "no growth of TiSi2", "425 to 475 °C": "etching", "500 to 650 °C": "etching; a dose converts or removes nearly all of the main solid within reach, so the amounts may depend on that assumed depth"}, "°C": [100, 150, 200, 250, 300, 350, 400], "Ti in a cycle": [0, 0, 0, 0, 0.0055, 0.063, -0.022], "Si in a cycle": [0, 0, 0, 0, 0.011, 0.12, -0.044], "Ti from the precursor alone": [0, 0, 0.0058, -0.04, -0.024, "etches all within reach", "etches all within reach"], "where_the_layer_swings_from_cycle_to_cycle_so_that_the_last_ones'_mean_is_given": "250 to 275 °C", "at_400_°C_where_the_cycles_give_no_growth": {"left_on_each_nm2": {"Si*": 15, "Cl*": 3.8}, "most_limiting_step": "SiCl2* → SiCl2(g), in the dose and purge of TiCl4. Its barrier on the bare face is 2.53 eV. Made ten times faster both ways, it raises the growth a few cycles later from -0.022 to 0.39, the most of 15 tried that pile up no residue. Over the last 20 of 200 more cycles the mean growth is 0.39 with that haste, and -0.022 without."}}, "optB88-vdW": {"°C": [100, 150, 200, 250, 300, 350, 400], "Ti in a cycle": [0, 0, 0, 0.2, 0.38, 0.69, 0.8], "Si in a cycle": [0, 0, 0.006, 0.41, 0.76, 1.4, 1.6], "Ti from the precursor alone": [0, 0.015, 0, 0, -0.019, "etches all within reach", "etches all within reach"], "at_225_°C_where_the_cycles_give_no_growth": {"left_on_each_nm2": {"Si*": 15, "Cl*": 4.6}, "most_limiting_step": "TiCl* → Ti* + Cl*, in the dose and purge of TiCl4. Its barrier on the bare face is 1.20 eV. Made ten times faster both ways, it raises the growth a few cycles later from 0.035 to 0.11, the most of 9 tried that pile up no residue. Over the last 20 of 200 more cycles the mean growth is 0.11 with that haste, and 0.035 without. It makes a bare adatom, which real growth may not need."}}, "RPBE": {"outcomes": {"50 to 650 °C": "no growth of TiSi2"}, "°C": [100, 150, 200, 250, 300, 350, 400], "Ti in a cycle": [0, 0, 0, 0, 0, 0, 0], "Si in a cycle": [0, 0, 0, 0, 0, 0.0097, -0.0088], "Ti from the precursor alone": [0, 0, 0, 0, 0, 0, 0], "still_changing_in_the_last_cycle": "400 and 475 to 525 °C", "at_400_°C_where_the_cycles_give_no_growth": {"left_on_each_nm2": {"Si*": 4.1}}}}, "one_simulated_cycle": {"about": "Cycle 4 of rev-vdW-DF2's simulation at 350 °C, on each nm². Only the largest amounts are given.", "doses": [{"dose": "TiCl4", "gases_given_off_less_taken_up": {"SiCl2(g)": 1.9, "TiCl4(g)": -1.0, "TiCl3(g)": 0.091}, "left_after_its_purge": {"Si*": 11, "Cl*": 3.7}, "change_in_solids": {"TiSi2(s)": 0.91}}, {"dose": "SiH3Cl", "gases_given_off_less_taken_up": {"H2(g)": 11, "SiH3Cl(g)": -7.2, "SiCl2(g)": 3.5, "TiCl4(g)": 0.025, "HCl(g)": 0.012}, "left_after_its_purge": {"Si*": 15, "Cl*": 3.7}, "change_in_solids": {}}]}, "simulated_window_up_to_400_°C": {"rev-vdW-DF2": "275 to 400 °C", "r²SCAN+rVV10": "none", "optB88-vdW": "250 to 400 °C", "RPBE": "none", "agreement": "The functionals disagree on whether there is one.", "rev-vdW-DF2, if every adsorbate crowds every other": "350 to 400 °C", "rev-vdW-DF2, if a metal atom can join or leave the film with one halogen, as at a kink": "275 to 400 °C"}}